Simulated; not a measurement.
{"formula": "BaPt3", "space_group": "R-3m", "property": "orbital make-up of the electronic states", "method": {"name": "r²SCAN, with Löwdin's projections of the states", "program": "our DFT code", "known_error": "In our tests on 61 crystals, our DFT code and VASP agreed within 0.05 eV on a centre and 1 point on a share nine times in ten, but another choice of orbitals often changes a share by 10 to 60% of itself, and typically moves a centre by 0.1 eV, or by 0.3 for an early metal's d and 0.7 for a metal's p."}, "notes": ["Our DFT code projects the states on free atoms' orbitals, made orthogonal by Löwdin's method, and our own script averages over energy, so counts and shares are approximate.", "A shell's centre is the mean energy of the middle 80% of its filled states, over all its element's atoms, and its marks are the means around their 10% and 90% points. Its count includes its share of the bonds, so a formally empty shell has one too.", "Energies are from the Fermi level, and states are counted down to −12 eV, or −17 for Ba 5p. A shell may have gaps between its marks, so its centre is a mean and needn't be a level. Weight in a distant band can pull a mark far out, and the centre too.", "Densities of states are of both spins, and are converged to about 5%, except beside narrow peaks and in dips. Those at the Fermi level are averaged over about 0.1 eV, so beside a steep edge they take in its tail.", "The rest of the states lies in shells that aren't named, such as most elements' outer s, or in no orbital, as between the atoms. Most metals' empty p shells aren't projected on, so their neighbours' counts and shares take in part of that weight.", "The empty d shell of Ba is projected on for the shares, and not for the counts.", "The d shell of Ba is wide enough to take in part of the neighbours' states, so its weight at the Fermi level can be too high.", "These states are calculated without spin–orbit coupling, which would split Ba 5p and Pt 5d."], "structure": {"cell": {"a": 4.576, "c": 16.3}, "sites": [["Ba", "3a", 0, 0, 0], ["Pt", "3b", 0, 0, 0.5], ["Pt", "6c", 0, 0, 0.182]], "relaxed_in": "r²SCAN", "starting_structure": "a calculated one from the Alexandria database"}, "values": {"filled_shells": {"Ba 5p": {"electrons_per_atom": 6.0, "centre_eV": -13.59, "lower_mark_eV": -13.7, "upper_mark_eV": -13.2}, "Pt 5d": {"electrons_per_atom": 9.1, "centre_eV": -3.04, "lower_mark_eV": -5.6, "upper_mark_eV": -1.0}}, "states_at_the_fermi_level_per_eV_per_atom": 0.53, "mean_states_per_eV_per_atom_in_ranges_from_the_fermi_level": {"−1.5 to 0 eV": 0.94, "−0.3 to 0 eV": 0.45, "0 to 0.3 eV": 0.43, "0 to 1.5 eV": 0.43}, "shares_at_the_fermi_level_percent": {"Pt 5d": 76, "Ba 5d": 6, "the rest": 18}, "states_at_the_fermi_level_per_eV_per_atom_of_its_element": {"Ba 5d": 0.13, "Pt 5d": 0.53}}, "ground_state": {"method": "r²SCAN", "program": "our DFT code", "energy_above_hull_meV_per_atom": 0, "magnetic_order": "none"}, "notes_on_the_results": {"notes": ["Within 1.5 eV of the Fermi level the density of states, per eV and atom and averaged over about 0.1 eV, is highest (1.89) at −1.10 eV. Within 1.5 eV of the Fermi level it is lowest (0.30) at −0.40 eV."]}, "run_times": {"this_property": ["Our DFT code, r²SCAN single point with density of states, 2 runs (4 atoms, 9×9×9 k-mesh, 17×17×17 k-mesh for the density of states): 35 s each on 4 vCPUs (AMD EPYC).", "Of these, the runs added for the analysis of the shells (methods run: r²SCAN) used 2.3 vCPU-minutes.", "Of these, the runs added for the analysis of the Fermi level (methods run: r²SCAN) used 2.3 vCPU-minutes.", "A calculation may also rest on runs that weren't added for it."]}}